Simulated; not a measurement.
{"formula": "MgIrSn", "space_group": "Pnma", "property": "Bader charges", "method": {"name": "r²SCAN, with Bader's analysis of the density", "program": "our DFT code", "known_error": "In our tests on over 100 crystals, our DFT code's and VASP's mean charges of an element differed by 0.01 e in the median, and by about 0.3 e at most, in perchlorates, where our DFT code's match a calculation with all the electrons."}, "notes": ["A Bader charge is not an oxidation state: in a salt it's usually smaller, and in an alloy it also counts how the atoms share the space.", "Our own script averages the atoms' charges, and gives any maximum of the density on a bond between two like atoms of a non-metal or metalloid to those atoms.", "Electrons between the atoms, as in an electride, count as an atom's unless the density has a maximum there.", "The values leave out spin–orbit coupling."], "values": {"mean_charges_e": {"Mg": 1.59, "Ir": -1.85, "Sn": 0.26}, "mean_basin_volumes_Å3": {"Mg": 6.8, "Ir": 29.2, "Sn": 26.0}}, "structure": {"cell": {"a": 8.741, "b": 4.476, "c": 6.335}, "sites": [["Mg", "4c", 0.1248, 0.25, 0.2286], ["Ir", "4c", 0.3827, 0.25, 0.9816], ["Sn", "4c", 0.1554, 0.25, 0.7119]], "relaxed_in": "r²SCAN", "starting_structure": "a calculated one from the Alexandria database"}, "ground_state": {"method": "r²SCAN", "program": "our DFT code", "energy_above_hull_meV_per_atom": 0, "magnetic_order": "none"}, "run_times": {"this_property": ["Our DFT code, r²SCAN single point with Bader charges (12 atoms, 336 k-points): 46 s on 4 vCPUs (AMD EPYC)."]}}